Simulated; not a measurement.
{"formula": "Ca2Ni3RuAs4", "space_group": "P-4m2", "property": "Mössbauer parameters", "of": {"nucleus": "99Ru"}, "method": {"name": "r²SCAN", "program": "dft", "known_error": "In our tests its isomer shifts missed 11 measured ones by 0.06 mm/s on average, of a range of 1.9."}, "notes": ["The parameters are for atoms at rest. Velocities are for the γ ray of 89.4 keV. The coupling is eQVzz, for the excited level's tabulated quadrupole moment Q of +231 mb (Stone, IAEA, INDC(NDS)-0833, 2021).", "The hyperfine field rests on the calculated magnetic order, leaves out its orbital and dipolar parts, which can be as large, and isn't given as a value. In our tests on two oxides, with parallel spins, it was 0.9 and 2.9 times the measured one.", "The isomer shift is against Ru metal, from the density at the nucleus by a straight line that is fitted to the measured shifts of 11 sites. Four of those are complex ions, which we calculated in salts of our own choice. We haven't compared this nucleus's calculated couplings with measured ones.", "The gradients are those of the magnetic state, whose order, uneven filling of the orbitals or slight distortion can give a site a gradient or an asymmetry that the structure's symmetry forbids.", "The gradient at Ru depends on how its open d shell is filled, which spin–orbit coupling, left out here, can change. In our tests on four salts of Fe with nearly degenerate d orbitals, the splittings were mostly 1.6 to 3 times too large."], "caution": "The crystal's structure or ground state is in some doubt; see the notes after the results.", "values": {"sites": {"Ru": {"isomer_shift_mm_per_s": -0.51, "quadrupole_coupling_mm_per_s": -0.3, "Vzz_1e21_V_per_m2": -3.92, "asymmetry": 0, "Vzz_axis": "along c", "contact_hyperfine_field_T": null}}}, "structure": {"cell": {"a": 4.127, "c": 9.684}, "sites": [["Ca", "2g", 0, 0.5, 0.2582], ["Ni", "1a", 0, 0, 0], ["Ni", "2g", 0, 0.5, 0.6204], ["Ru", "1b", 0.5, 0.5, 0], ["As", "1c", 0.5, 0.5, 0.5], ["As", "1d", 0, 0, 0.5], ["As", "2g", 0, 0.5, 0.8627]], "relaxed_in": "r²SCAN", "starting_structure": "a calculated one from the Alexandria database"}, "ground_state": {"method": "r²SCAN", "program": "dft", "energy_above_hull_meV_per_atom": 35, "magnetic_order": "ferromagnetic", "kind_of_order_is_decided_in_this_method": false}, "notes_on_the_results": {"notes": ["At Ru the calculation gives a contact hyperfine field of −0.4 T, counted as positive along the crystal's net spin moment.", "By Löwdin's projections, Ru's d orbitals hold 7.52 electrons, and dxy + dx²−y² − (dxz + dyz)/2 − dz² is −0.20, with z along the axis of Vzz. These counts move charge from anions to cations, so they compare only between sites with like neighbours, and to about 0.03 electron. A positive imbalance makes Vzz more positive, but uneven p orbitals, which aren't counted, often outweigh it.", "The remaining notes are on the crystal's structure and ground state.", "The magnetic order is undecided, since the lowest states are too close to rank with confidence. DFT often gives a metal weak moments that the real one lacks, so this one's may not be real."]}, "run_times": {"this_property": ["r²SCAN single point with electric field gradients, 2 runs (10 atoms, spin-polarised): 66 s (1,152 k-points) and 2.1 min (2,352 k-points) on 16 vCPUs (AMD EPYC).", "r²SCAN single point (10 atoms, 576 k-points, spin-polarised): 43 s on 16 vCPUs (AMD EPYC).", "Together these used 62 vCPU-minutes."]}}